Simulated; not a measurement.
{"formula": "Sr3(PO4)2", "space_group": "R-3m", "property": "point defect", "of": {"defect": "Li on Sr's site", "site": ["Sr", "6c", 0, 0, 0.2066]}, "method": {"name": "HSE06 supercell at one k-point, with the atoms held where r²SCAN left them after a search in PBEsol, and corrected for its size", "program": "VASP 6.6.1, with our DFT code for the band gap and the permittivities, and pydefect 0.10.1 for the correction", "known_error": "Only two deep acceptors' levels were checked, which were 0.06 and 0.13 eV deeper than measured; it binds localised holes less deeply than our study in r²SCAN, by up to 2 eV in the widest gaps."}, "notes": ["Charges from +1 to −1 were calculated, in a supercell of 78 atoms whose images lie 10.6 Å apart. There, at one mean-value k-point, away from Γ, VASP relaxed twelve defect structures with PBEsol, and then, with r²SCAN, the best at each charge that the defect held. A relaxation stops, often at its first step in the second functional, once it is predicted to gain under 4 meV more in the first or 8 meV in the second, and that gain is counted. One that runs out of steps may have up to 50 meV left. The size correction (after Kumagai and Oba) uses a static permittivity of 8.3 to 19.8 by axis. Of two sites it is on the one that is lowest at a charge of −1, by 0.76 eV in PBEsol. Its other charges were started only there, and on another site its levels may differ.", "Only the nearest neighbours are listed, so longer bonds may be left out.", "The remaining notes are on the crystal's structure and ground state.", "The gap in r²SCAN is typically 20 to 30% too narrow, by our tests."], "caution": "Some of these results are doubtful; see the notes after them.", "structure": {"cell": {"a": 5.391, "c": 19.821}, "sites": [["Sr", "3a", 0, 0, 0], ["Sr", "6c", 0, 0, 0.2066], ["P", "6c", 0, 0, 0.4067], ["O", "6c", 0, 0, 0.3294], ["O", "18h", 0.156, 0.844, 0.5668]], "relaxed_in": "r²SCAN", "starting_structure": "a measured one from the Crystallography Open Database"}, "values": {"host_band_gap_eV": 7.44, "stable_charges": [0, -1], "further_charges_may_be_stable": true, "transition_levels": [{"charges": "0/-1", "above_valence_band_eV": 0.62, "below_conduction_band_eV": 6.82}]}, "ground_state": {"method": "r²SCAN", "program": "our DFT code", "energy_above_hull_meV_per_atom": 0, "magnetic_order": "none"}, "notes_on_the_results": {"notes": ["VASP then ran HSE06 on two of the defect's structures and on the perfect cell, with the atoms held. Those are the states that were stable in r²SCAN or might become so, and the hybrid hasn't tested any other charge. The valence-band top is the perfect cell's highest level, moved by r²SCAN's step from its k-point to the true top, and the gap of 7.4 eV is HSE06's by our DFT code.", "As the Fermi level rises through the gap, the defect's charge goes from 0 to −1. (0/−1) lies 0.62 eV above the valence-band top and 6.82 eV below the conduction-band bottom. No positive state was found to be stable in the gap (but no starting structure put a second hole into the first one's distortion).", "Counting from the valence-band top, the study from r²SCAN's energies, in the same gap, has (0/−1) at 1.38 eV. That study's energy at a charge of 0 isn't plain r²SCAN's, whose self-interaction tends to spread a carrier. The trapped hole's energy is taken from its orbital, as calculated in the same structure without that carrier.", "At a charge of −1, it has 5 O at 1.85 to 2.88 Å, where Sr had 10 O at 2.44 to 2.75 Å (of which 5 O are now 3.27 to 3.89 Å away), and lies 1.1 Å off the site. At a charge of 0, with one unpaired electron and 85% of the atoms' spin on two O, it has 5 O at 1.83 to 2.90 Å, where Sr had 10 O at 2.44 to 2.75 Å (of which 5 O are now 3.23 to 3.92 Å away), and lies 1.1 Å off the site.", "With self-interaction taken out, the study in r²SCAN traps a hole 1.38 eV from the valence-band top, at a charge of 0. Methods can differ by half an eV or more on such a carrier, even on one structure.", "HSE06 often makes so wide a gap too narrow, by a few tenths of an eV or, in the widest, by over 2 eV, so levels may lie further from one edge or both than is given, and one just inside the true gap may be missed."]}, "run_times": {"this_property": ["Our DFT code, r²SCAN single point (13 atoms, 108 k-points): 6 s on 4 vCPUs (AMD EPYC).", "Our DFT code, HSE06 single point with band energies (13 atoms, 36 k-points, bands at 3 k-points): 30 s on 16 vCPUs (AMD EPYC).", "Our DFT code, r²SCAN single point with band energies (13 atoms, 128 k-points, bands at 4 k-points): 10 s on 4 vCPUs (AMD EPYC).", "Our DFT code, r²SCAN DFPT Γ-point phonons, permittivity and Born charges with their ground state (13 atoms, 108 k-points, further k-points of its own for the field's response): 18 s on 16 vCPUs (AMD EPYC).", "pydefect, finite-size charge corrections, 24 runs: 2 to 3 s each on 4 vCPUs (AMD EPYC), summing to 61 s.", "Its runs, timed or not, include those on the perfect crystal, and the semilocal search for the defect's structures."]}}